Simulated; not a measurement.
{"formula": "Ti2CoP", "space_group": "P2_1/m", "property": "orbital make-up of the electronic states", "method": {"name": "r²SCAN, with Löwdin's projections of the states", "program": "our DFT code", "known_error": "In our tests on 61 crystals, our DFT code and VASP agreed within 0.05 eV on a centre and 1 point on a share nine times in ten, but another choice of orbitals often changes a share by 10 to 60% of itself, and typically moves a centre by 0.1 eV, or by 0.3 for an early metal's d and 0.7 for a metal's p."}, "notes": ["Our DFT code projects the states on free atoms' orbitals, made orthogonal by Löwdin's method, and our own script averages over energy, so counts and shares are approximate.", "A shell's centre is the mean energy of the middle 80% of its filled states, over all its element's atoms, and its marks are the means around their 10% and 90% points. Its count includes its share of the bonds, so a formally empty shell has one too.", "Energies are from the Fermi level, and states are counted down to −12 eV, or −17 for Ti 3d and P 3p. A shell may have gaps between its marks, so its centre is a mean and needn't be a level. Weight in a distant band can pull a mark far out, and the centre too.", "Densities of states are of both spins, and are converged to about 5%, except beside narrow peaks and in dips. Those at the Fermi level are averaged over about 0.1 eV, so beside a steep edge they take in its tail.", "The rest of the states lies in shells that aren't named, such as most elements' outer s, or in no orbital, as between the atoms. Most metals' empty p shells aren't projected on, so their neighbours' counts and shares take in part of that weight.", "The remaining notes are on the crystal's structure and ground state.", "r²SCAN puts the magnetic metals Cr, Fe and Co too low in energy beside many of their compounds, so one that has been made can seem unstable, most of all where that element is among its competing phases."], "structure": {"cell": {"a": 4.882, "b": 3.465, "c": 6.925, "beta": 109.67}, "sites": [["Ti", "2e", 0.204, 0.25, 0.4186], ["Ti", "2e", 0.7304, 0.25, 0.9354], ["Co", "2e", 0.1349, 0.25, 0.7918], ["P", "2e", 0.6337, 0.25, 0.29]], "relaxed_in": "r²SCAN", "starting_structure": "a calculated one from the Alexandria database"}, "values": {"filled_shells": {"Ti 3d": {"electrons_per_atom": 3.0, "centre_eV": -1.91, "lower_mark_eV": -5.1, "upper_mark_eV": -0.3}, "Co 3d": {"electrons_per_atom": 7.9, "centre_eV": -2.03, "lower_mark_eV": -3.8, "upper_mark_eV": -0.8}, "P 3p": {"electrons_per_atom": 3.9, "centre_eV": -4.54, "lower_mark_eV": -6.2, "upper_mark_eV": -1.4}}, "states_at_the_fermi_level_per_eV_per_atom": 0.7, "mean_states_per_eV_per_atom_in_ranges_from_the_fermi_level": {"−1.5 to 0 eV": 0.96, "−0.3 to 0 eV": 0.84, "0 to 0.3 eV": 0.61, "0 to 1.5 eV": 0.73}, "shares_at_the_fermi_level_percent": {"Ti 3d": 61, "Co 3d": 24, "P 3p": 5, "the rest": 9}, "states_at_the_fermi_level_per_eV_per_atom_of_its_element": {"Ti 3d": 0.85, "Co 3d": 0.67, "P 3p": 0.14}}, "ground_state": {"method": "r²SCAN", "program": "our DFT code", "energy_above_hull_meV_per_atom": 109, "magnetic_order": "none"}, "notes_on_the_results": {"notes": ["Within 1.5 eV of the Fermi level the density of states, per eV and atom and averaged over about 0.1 eV, is highest (1.21) at −1.40 eV. It stays above half of that from −2.93 to +0.18 eV, which reaches beyond those 1.5 eV. Within 1.5 eV of the Fermi level it is lowest (0.57) at +0.25 eV."]}, "run_times": {"this_property": ["Our DFT code, r²SCAN single point with density of states (8 atoms, 480 k-points, 2,660-point k-mesh for the density of states): 55 s on 16 vCPUs (Intel Xeon)."]}}